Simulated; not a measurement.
{"formula": "Mn2ZnAs2", "space_group": "C2", "property": "each d shell's own U and V, and the gap and moments with them", "method": {"name": "linear response for U and V in r²SCAN, starting from the crystal as relaxed in r²SCAN", "program": "dft", "settings": {"element": "Mn"}, "run_in": "r²SCAN+U+V", "as_run": ["The DFT code calculated U and V by linear response in r²SCAN, from small finite shifts of the levels, in the ground state's magnetic order and with no atom moved, and repeated that until they were self-consistent."], "by_quantity": ["band gap, spin moment of Mn: r²SCAN with its own U and V"], "in_general": "U, the repulsion within a d shell, and V, that with the ligands' p shells, come from their occupations' response to shifted levels, self-consistently in r²SCAN, on the ground state's structure and magnetic order. A U belongs to its functional and orbitals, here the 2+ ions'. Gaps missed measured ones by 0.4 eV on average in chlorides, bromides and chalcogenides, and 1 in oxides. MnF₂'s is over 3 eV too narrow. The DFT code calculates the states, their responses and each U and V. Our own scripts take means, gaps and orbitals' shares from its outputs, and the middle of any V that it gives only as a range.", "caveats": ["U and V are calculated, but the orbitals on which they act were chosen here partly for giving gaps nearer to some measured ones, perhaps including this crystal's.", "This follows a structure of 1991, with all the Zn in octahedra. The real crystal may have Zn and Mn mixed."]}, "notes": ["The DFT code calculated U and V by linear response in r²SCAN, from small finite shifts of the levels, in the ground state's magnetic order and with no atom moved, and repeated that until they were self-consistent."], "structure": {"cell": {"a": 6.626, "b": 4.449, "c": 6.719, "beta": 100.05}, "sites": [["Mn", "4c", 0.1672, 0, 0.3729], ["Zn", "2a", 0, 0.2421, 0], ["As", "4c", 0.2207, 0.013, 0.7603]], "relaxed_in": "r²SCAN", "starting_structure": "a calculated one from the Materials Project"}, "values": {"mean_U_by_linear_response_in_r²SCAN_in_eV": 5.26, "mean_V_to_the_ligands_by_linear_response_in_r²SCAN_in_eV": 0.27, "band_gap_by_r²SCAN+U+V_in_eV": 0.92, "band_gap_by_r²SCAN+U_with_its_own_U_and_no_V_in_eV": 0.88, "largest_moment_of_an_atom_by_r²SCAN+U+V_in_μB": 4.37}, "notes_on_the_results": {"notes": ["U: Mn 5.26 eV. V: Mn–As 0.32 eV at 2.51 Å and 0.16 to 0.28 eV at 2.57 Å. The Mn–As bonds of 2.61 Å take the V of those of 2.51 Å, here and in the mean, since they join the same two atoms of the cell.", "Even in the doubled cell that was used, the shifted atom repeats every 8.9 Å, so U and V may not have fully converged.", "Raising the d levels of one Mn atom drives electrons out of its shell at 0.0958 per eV with the potential held, and at 0.0642 once the other electrons have responded. U is roughly the difference of those two rates' reciprocals.", "Occupations of the natural d orbitals, out of 1: Mn, 5.21 electrons, majority 0.99 × 5 and minority 0.09, 0.06 × 2, 0.03 × 2.", "Band gap: U and V give 0.92 eV, the same U alone gives 0.88 eV, and plain r²SCAN gives 0.62 eV.", "Moments within atomic spheres, with U and V, with the same U alone and with neither, in turn: Mn 4.37, 4.38 and 3.95 μB.", "Within 0.3 eV of the k-mesh's band edges, the valence band is 76% As p and 17% Mn d, and the conduction band 18% As p, 17% Mn d and 64% other orbitals. Here d is counted on the 2+ ions' orbitals, and the other orbitals are all the rest, such as s bands and the other cations' empty shells."]}, "run_times": {"this_calculation": ["r²SCAN+U+V self-consistent Hubbard parameters by finite-difference linear response in the cell and a supercell, with ground states and bands (80 atoms, 3 k-points, spin-polarised): 31 min on 60 vCPUs (AMD EPYC)."]}}